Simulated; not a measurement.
{"material": "amorphous Sr₀.₆La₀.₄O₁.₂ on 4H-SiC", "family": "amorphous insulators on GaN and silicon carbide", "design": {"channel": "4H-SiC", "host": "Sr", "guest": "La", "share": 0.4, "nitrogen": 0}, "what": "one periodic stack of amorphous Sr₀.₆La₀.₄O₁.₂ and 4H-SiC(0001), with two interfaces", "formula": "La16Sr24C120H24O60Si120", "method": "Quenched from the melt with the learned potential PET-MAD, and partly relaxed in r²SCAN with the channel's inner planes held. The barriers use this stack's line-up, HSE06 edges for the channel, and dielectric-dependent PBE0 edges for the vibrating glass. The channel is two mirrored halves, whose backs are capped with hydrogen and face each other across a gap.", "check_against_measurements": {"summary": "Barriers for holes were compared with 18 photoemission values from three groups, mostly of simple oxides on GaN. A change of insulator within one group's values was 0.63 eV off, against 1.03 eV for predicting no change, but among the metal oxides alone it was hardly better than predicting no change. Barriers for electrons failed the same check (1.6 eV off, no better than no change), and oxynitrides, the interface's own dipole and the other properties are unchecked.", "properties": {"barrier for holes": {"bar": "missed, with an error in a change of 0.63 eV, where 0.5 was allowed and predicting no change gives 1.03", "least_change_taken_as_resolved": "0.65 eV"}}, "failed": {"barrier for electrons": "an error in a change of 1.63 eV, against a bar of 0.50 and 1.60 for predicting no change"}}, "known_limit": "Against 12 measured cases on GaN and SiC, ten of this method's conduction edges were within about 0.8 eV, as often high as low. MgO's was about 3 eV too low, and that of an oxide of Al and Ti 1.5 eV too high. So a change in the barrier for electrons between insulators was no better than predicting none.", "caveats": ["By our own rule, a cell is partly crystallised if its cations' strongest Bragg peak is over half a perfect crystal's. Glassy ones have 0.15 to 0.4 of it, and some lie between.", "The hybrid's gaps of these glasses can miss those of real films by about 2 eV either way. Silica's is 9.9 eV against a measured 8.9 (Afanas'ev and Stesmans, 2000), and MgO's barriers on GaN are 2.3 eV for holes and 0.1 for electrons, against a measured 1.2 and 2.8 (Supardan and colleagues, 2019)."], "quench_ps": 13.8, "partly_crystallised": false, "strongest_bragg_peak_of_the_cations": 0.293, "barriers_ev": {"electrons": -1.322, "holes": 2.638}, "r2scan_gap_at_one_k_point_ev": 0.964, "largest_force_left_ev_angstrom": 0.2, "structure_from_learned_potential": {"lattice_angstrom": [[9.228, 5.328, 0.0], [-9.228, 5.328, 0.0], [0.0, 0.0, 49.284]], "sites_fractional": [["Si", 0.001, 0.503, 0.5563], ["Si", 0.1709, 0.8346, 0.5576], ["Si", 0.0012, 0.0029, 0.5585], ["Si", 0.1684, 0.3322, 0.5569], ["Si", 0.3356, 0.6675, 0.5567], ["Si", 0.3316, 0.1637, 0.557], ["Si", 0.4998, 0.4999, 0.5482], ["Si", 0.6689, 0.8411, 0.5581], ["Si", 0.5019, 0.0022, 0.5571], ["Si", 0.6702, 0.3356, 0.5554], ["Si", 0.8313, 0.6659, 0.5574], ["Si", 0.8349, 0.173, 0.5569], ["C", 0.1695, 0.6681, 0.5435], ["C", 0.3352, 0.0011, 0.5435], ["C", 0.1671, 0.1661, 0.5439], ["C", 0.3324, 0.4995, 0.5427], ["C", 0.5017, 0.8351, 0.5439], ["C", 0.4996, 0.332, 0.5432], ["C", 0.6667, 0.6706, 0.5438], ["C", 0.8356, 0.0036, 0.5444], ["C", 0.6674, 0.1681, 0.5431], ["C", 0.8342, 0.5028, 0.5429], ["C", 0.0001, 0.8342, 0.545], ["C", 0.0035, 0.3361, 0.5437], ["Si", 0.1672, 0.6674, 0.5054], ["Si", 0.3333, 0.9997, 0.5054], ["Si", 0.1658, 0.1656, 0.5055], ["Si", 0.332, 0.4998, 0.5042], ["Si", 0.5003, 0.8343, 0.5055], ["Si", 0.4995, 0.3319, 0.5043], ["Si", 0.6675, 0.6685, 0.5046], ["Si", 0.8338, 0.0009, 0.5058], ["Si", 0.667, 0.1665, 0.5051], ["Si", 0.8342, 0.5008, 0.505], ["Si", 0.0004, 0.8337, 0.506], ["Si", 0.0003, 0.3334, 0.5054], ["C", 0.1667, 0.5, 0.4923], ["C", 0.3333, 0.8333, 0.4923], ["C", 0.1667, 1.0, 0.4923], ["C", 0.3333, 0.3333, 0.4923], ["C", 0.5, 0.6667, 0.4923], ["C", 0.5, 0.1667, 0.4923], ["C", 0.6667, 0.5, 0.4923], ["C", 0.8333, 0.8333, 0.4923], ["C", 0.6667, 1.0, 0.4923], ["C", 0.8333, 0.3333, 0.4923], ["C", 0.0, 0.6667, 0.4923], ["C", 0.0, 0.1667, 0.4923], ["Si", 0.1667, 0.5, 0.4539], ["Si", 0.3333, 0.8333, 0.4539], ["Si", 0.1667, 1.0, 0.4539], ["Si", 0.3333, 0.3333, 0.4539], ["Si", 0.5, 0.6667, 0.4539], ["Si", 0.5, 0.1667, 0.4539], ["Si", 0.6667, 0.5, 0.4539], ["Si", 0.8333, 0.8333, 0.4539], ["Si", 0.6667, 1.0, 0.4539], ["Si", 0.8333, 0.3333, 0.4539], ["Si", 0.0, 0.6667, 0.4539], ["Si", 0.0, 0.1667, 0.4539], ["C", 0.1667, 0.6667, 0.4411], ["C", 0.3333, 0.0, 0.4411], ["C", 0.1667, 0.1667, 0.4411], ["C", 0.3333, 0.5, 0.4411], ["C", 0.5, 0.8333, 0.4411], ["C", 0.5, 0.3333, 0.4411], ["C", 0.6667, 0.6667, 0.4411], ["C", 0.8333, 0.0, 0.4411], ["C", 0.6667, 0.1667, 0.4411], ["C", 0.8333, 0.5, 0.4411], ["C", 0.0, 0.8333, 0.4411], ["C", 0.0, 0.3333, 0.4411], ["Si", 0.1667, 0.6667, 0.4028], ["Si", 0.3333, 0.0, 0.4028], ["Si", 0.1667, 0.1667, 0.4028], ["Si", 0.3333, 0.5, 0.4028], ["Si", 0.5, 0.8333, 0.4028], ["Si", 0.5, 0.3333, 0.4028], ["Si", 0.6667, 0.6667, 0.4028], ["Si", 0.8333, 0.0, 0.4028], ["Si", 0.6667, 0.1667, 0.4028], ["Si", 0.8333, 0.5, 0.4028], ["Si", 0.0, 0.8333, 0.4028], ["Si", 0.0, 0.3333, 0.4028], ["C", 1.0, 0.5, 0.3901], ["C", 0.1667, 0.8333, 0.3901], ["C", 0.0, 0.0, 0.3901], ["C", 0.1667, 0.3333, 0.3901], ["C", 0.3333, 0.6667, 0.3901], ["C", 0.3333, 0.1667, 0.3901], ["C", 0.5, 0.5, 0.3901], ["C", 0.6667, 0.8333, 0.3901], ["C", 0.5, 1.0, 0.3901], ["C", 0.6667, 0.3333, 0.3901], ["C", 0.8333, 0.6667, 0.3901], ["C", 0.8333, 0.1667, 0.3901], ["Si", 1.0, 0.5, 0.3517], ["Si", 0.1667, 0.8333, 0.3517], ["Si", 0.0, 0.0, 0.3517], ["Si", 0.1667, 0.3333, 0.3517], ["Si", 0.3333, 0.6667, 0.3517], ["Si", 0.3333, 0.1667, 0.3517], ["Si", 0.5, 0.5, 0.3517], ["Si", 0.6667, 0.8333, 0.3517], ["Si", 0.5, 1.0, 0.3517], ["Si", 0.6667, 0.3333, 0.3517], ["Si", 0.8333, 0.6667, 0.3517], ["Si", 0.8333, 0.1667, 0.3517], ["C", 0.1667, 0.6667, 0.3389], ["C", 0.3333, 0.0, 0.3389], ["C", 0.1667, 0.1667, 0.3389], ["C", 0.3333, 0.5, 0.3389], ["C", 0.5, 0.8333, 0.3389], ["C", 0.5, 0.3333, 0.3389], ["C", 0.6667, 0.6667, 0.3389], ["C", 0.8333, 0.0, 0.3389], ["C", 0.6667, 0.1667, 0.3389], ["C", 0.8333, 0.5, 0.3389], ["C", 0.0, 0.8333, 0.3389], ["C", 0.0, 0.3333, 0.3389], ["H", 0.1667, 0.6667, 0.3172], ["H", 0.3333, 0.0, 0.3172], ["H", 0.1667, 0.1667, 0.3172], ["H", 0.3333, 0.5, 0.3172], ["H", 0.5, 0.8333, 0.3172], ["H", 0.5, 0.3333, 0.3172], ["H", 0.6667, 0.6667, 0.3172], ["H", 0.8333, 0.0, 0.3172], ["H", 0.6667, 0.1667, 0.3172], ["H", 0.8333, 0.5, 0.3172], ["H", 0.0, 0.8333, 0.3172], ["H", 0.0, 0.3333, 0.3172], ["Si", 0.0049, 0.4963, 0.998], ["Si", 0.1609, 0.8337, 0.9997], ["Si", 0.9964, 0.0022, 0.9993], ["Si", 0.1756, 0.3351, 0.0004], ["Si", 0.3332, 0.6661, 0.0], ["Si", 0.3327, 0.1656, 0.9992], ["Si", 0.503, 0.4988, 0.9999], ["Si", 0.6621, 0.8327, 0.9992], ["Si", 0.4928, 0.997, 0.999], ["Si", 0.6697, 0.3335, 0.9988], ["Si", 0.8338, 0.6673, 0.0006], ["Si", 0.8242, 0.1611, 0.0001], ["C", 0.1655, 0.6661, 0.0119], ["C", 0.3297, 0.9985, 0.0126], ["C", 0.1664, 0.1654, 0.0127], ["C", 0.3369, 0.5019, 0.0132], ["C", 0.4979, 0.8336, 0.0125], ["C", 0.5015, 0.3321, 0.0123], ["C", 0.6662, 0.6677, 0.0125], ["C", 0.8289, 0.9979, 0.0126], ["C", 0.6612, 0.1642, 0.0125], ["C", 0.8373, 0.4995, 0.0118], ["C", 0.9973, 0.8357, 0.013], ["C", 0.0002, 0.3285, 0.0115], ["Si", 0.1661, 0.6664, 0.0506], ["Si", 0.3329, 0.9999, 0.0508], ["Si", 0.1666, 0.1662, 0.0509], ["Si", 0.3341, 0.5004, 0.0512], ["Si", 0.4997, 0.8336, 0.0509], ["Si", 0.5004, 0.333, 0.0507], ["Si", 0.6665, 0.6671, 0.0509], ["Si", 0.8325, 0.9994, 0.0509], ["Si", 0.6653, 0.1661, 0.0508], ["Si", 0.8343, 0.4998, 0.0505], ["Si", 0.9997, 0.8341, 0.051], ["Si", 1.0, 0.3325, 0.0505], ["C", 0.1667, 0.5, 0.0638], ["C", 0.3333, 0.8333, 0.0638], ["C", 0.1667, 1.0, 0.0638], ["C", 0.3333, 0.3333, 0.0638], ["C", 0.5, 0.6667, 0.0638], ["C", 0.5, 0.1667, 0.0638], ["C", 0.6667, 0.5, 0.0638], ["C", 0.8333, 0.8333, 0.0638], ["C", 0.6667, 1.0, 0.0638], ["C", 0.8333, 0.3333, 0.0638], ["C", 0.0, 0.6667, 0.0638], ["C", 0.0, 0.1667, 0.0638], ["Si", 0.1667, 0.5, 0.1022], ["Si", 0.3333, 0.8333, 0.1022], ["Si", 0.1667, 1.0, 0.1022], ["Si", 0.3333, 0.3333, 0.1022], ["Si", 0.5, 0.6667, 0.1022], ["Si", 0.5, 0.1667, 0.1022], ["Si", 0.6667, 0.5, 0.1022], ["Si", 0.8333, 0.8333, 0.1022], ["Si", 0.6667, 1.0, 0.1022], ["Si", 0.8333, 0.3333, 0.1022], ["Si", 0.0, 0.6667, 0.1022], ["Si", 0.0, 0.1667, 0.1022], ["C", 0.1667, 0.6667, 0.115], ["C", 0.3333, 0.0, 0.115], ["C", 0.1667, 0.1667, 0.115], ["C", 0.3333, 0.5, 0.115], ["C", 0.5, 0.8333, 0.115], ["C", 0.5, 0.3333, 0.115], ["C", 0.6667, 0.6667, 0.115], ["C", 0.8333, 0.0, 0.115], ["C", 0.6667, 0.1667, 0.115], ["C", 0.8333, 0.5, 0.115], ["C", 0.0, 0.8333, 0.115], ["C", 0.0, 0.3333, 0.115], ["Si", 0.1667, 0.6667, 0.1533], ["Si", 0.3333, 0.0, 0.1533], ["Si", 0.1667, 0.1667, 0.1533], ["Si", 0.3333, 0.5, 0.1533], ["Si", 0.5, 0.8333, 0.1533], ["Si", 0.5, 0.3333, 0.1533], ["Si", 0.6667, 0.6667, 0.1533], ["Si", 0.8333, 0.0, 0.1533], ["Si", 0.6667, 0.1667, 0.1533], ["Si", 0.8333, 0.5, 0.1533], ["Si", 0.0, 0.8333, 0.1533], ["Si", 0.0, 0.3333, 0.1533], ["C", 1.0, 0.5, 0.1659], ["C", 0.1667, 0.8333, 0.1659], ["C", 0.0, 0.0, 0.1659], ["C", 0.1667, 0.3333, 0.1659], ["C", 0.3333, 0.6667, 0.1659], ["C", 0.3333, 0.1667, 0.1659], ["C", 0.5, 0.5, 0.1659], ["C", 0.6667, 0.8333, 0.1659], ["C", 0.5, 1.0, 0.1659], ["C", 0.6667, 0.3333, 0.1659], ["C", 0.8333, 0.6667, 0.1659], ["C", 0.8333, 0.1667, 0.1659], ["Si", 1.0, 0.5, 0.2044], ["Si", 0.1667, 0.8333, 0.2044], ["Si", 0.0, 0.0, 0.2044], ["Si", 0.1667, 0.3333, 0.2044], ["Si", 0.3333, 0.6667, 0.2044], ["Si", 0.3333, 0.1667, 0.2044], ["Si", 0.5, 0.5, 0.2044], ["Si", 0.6667, 0.8333, 0.2044], ["Si", 0.5, 1.0, 0.2044], ["Si", 0.6667, 0.3333, 0.2044], ["Si", 0.8333, 0.6667, 0.2044], ["Si", 0.8333, 0.1667, 0.2044], ["C", 0.1667, 0.6667, 0.2172], ["C", 0.3333, 0.0, 0.2172], ["C", 0.1667, 0.1667, 0.2172], ["C", 0.3333, 0.5, 0.2172], ["C", 0.5, 0.8333, 0.2172], ["C", 0.5, 0.3333, 0.2172], ["C", 0.6667, 0.6667, 0.2172], ["C", 0.8333, 0.0, 0.2172], ["C", 0.6667, 0.1667, 0.2172], ["C", 0.8333, 0.5, 0.2172], ["C", 0.0, 0.8333, 0.2172], ["C", 0.0, 0.3333, 0.2172], ["H", 0.1667, 0.6667, 0.2389], ["H", 0.3333, 0.0, 0.2389], ["H", 0.1667, 0.1667, 0.2389], ["H", 0.3333, 0.5, 0.2389], ["H", 0.5, 0.8333, 0.2389], ["H", 0.5, 0.3333, 0.2389], ["H", 0.6667, 0.6667, 0.2389], ["H", 0.8333, 0.0, 0.2389], ["H", 0.6667, 0.1667, 0.2389], ["H", 0.8333, 0.5, 0.2389], ["H", 0.0, 0.8333, 0.2389], ["H", 0.0, 0.3333, 0.2389], ["O", 0.6553, 0.8357, 0.9655], ["O", 0.5095, 0.4969, 0.9668], ["Sr", 0.1325, 0.8688, 0.8685], ["O", 0.7257, 0.0062, 0.6659], ["O", 0.295, 0.2501, 0.6798], ["O", 0.639, 0.0177, 0.8799], ["O", 0.8349, 0.6716, 0.9676], ["O", 0.391, 0.0069, 0.6582], ["Sr", 0.818, 0.4935, 0.6221], ["La", 0.835, 0.0464, 0.6228], ["O", 0.9959, 0.5062, 0.5888], ["O", 0.5045, 0.005, 0.59], ["Sr", 0.8246, 0.5086, 0.8014], ["Sr", 0.2561, 0.3266, 0.8602], ["Sr", 0.1693, 0.9337, 0.7519], ["Sr", 0.1565, 0.0104, 0.9356], ["La", 0.4778, 0.7758, 0.8649], ["O", 0.0187, 0.4829, 0.9647], ["O", 0.0969, 0.0641, 0.8605], ["O", 0.5019, 0.3546, 0.8601], ["O", 0.4122, 0.1097, 0.7294], ["O", 0.9746, 0.7625, 0.9081], ["Sr", 0.8698, 0.5226, 0.9372], ["O", 0.7688, 0.3762, 0.8922], ["O", 0.8032, 0.1499, 0.9668], ["Sr", 0.0629, 0.2253, 0.6915], ["Sr", 0.345, 0.8208, 0.6227], ["O", 0.4621, 0.7639, 0.9118], ["La", 0.1405, 0.4863, 0.6219], ["O", 0.7, 0.9295, 0.7882], ["O", 0.0435, 0.9918, 0.6544], ["O", 0.6097, 0.5638, 0.9131], ["O", 0.656, 0.5737, 0.7755], ["O", 0.7357, 0.6419, 0.6534], ["La", 0.3872, 0.5421, 0.935], ["O", 0.585, 0.6724, 0.7129], ["O", 0.1483, 0.8375, 0.9669], ["O", 0.3355, 0.663, 0.9668], ["Sr", 0.0024, 0.8159, 0.6202], ["Sr", 0.9504, 0.5334, 0.6868], ["Sr", 0.8747, 0.212, 0.7955], ["Sr", 0.2752, 0.7924, 0.9361], ["O", 0.7066, 0.7779, 0.8538], ["Sr", 0.1177, 0.5826, 0.7473], ["O", 0.9859, 0.7571, 0.7812], ["O", 0.1239, 0.4662, 0.7056], ["La", 0.7934, 0.7901, 0.9349], ["O", 0.2517, 0.5722, 0.851], ["O", 0.9885, 0.0122, 0.966], ["O", 0.3367, 0.1656, 0.5898], ["La", 0.5259, 0.1472, 0.869], ["O", 0.8085, 0.6581, 0.5899], ["O", 0.369, 0.0408, 0.9042], ["O", 0.0078, 0.4606, 0.7883], ["O", 0.6824, 0.3366, 0.9657], ["La", 0.5212, 0.182, 0.6208], ["O", 0.4711, 0.368, 0.6324], ["Sr", 0.5518, 0.6144, 0.6145], ["O", 0.1863, 0.3396, 0.5896], ["Sr", 0.8068, 0.8008, 0.8068], ["La", 0.0079, 0.2533, 0.9414], ["O", 0.0158, 0.9828, 0.7178], ["O", 0.664, 0.3369, 0.5879], ["O", 0.0788, 0.7452, 0.7173], ["O", 0.4799, 0.9867, 0.9656], ["La", 0.0037, 0.4432, 0.8695], ["La", 0.7154, 0.5588, 0.8734], ["O", 0.3697, 0.616, 0.6452], ["Sr", 0.1799, 0.6765, 0.813], ["O", 0.8652, 0.0301, 0.9158], ["La", 0.562, 0.3195, 0.7518], ["Sr", 0.5995, 0.1092, 0.6876], ["Sr", 0.3615, 0.6449, 0.6904], ["La", 0.8705, 0.0304, 0.869], ["O", 0.9375, 0.2448, 0.8441], ["O", 0.8339, 0.1852, 0.5897], ["O", 0.3871, 0.9198, 0.8406], ["Sr", 0.5077, 0.9814, 0.7942], ["O", 0.182, 0.8366, 0.5902], ["O", 0.3412, 0.6517, 0.5892], ["O", 0.0061, 0.0131, 0.5919], ["O", 0.1463, 0.3822, 0.9023], ["Sr", 0.5104, 0.3044, 0.936], ["La", 0.5582, 0.4382, 0.6765], ["Sr", 0.5337, 0.7087, 0.7601], ["O", 0.6747, 0.8463, 0.591], ["O", 0.6866, 0.3205, 0.66], ["Sr", 0.7996, 0.8487, 0.6833], ["O", 0.9535, 0.6156, 0.8461], ["O", 0.2017, 0.3454, 0.9671], ["Sr", 0.8362, 0.6974, 0.7376], ["O", 0.0646, 0.6363, 0.6443], ["O", 0.3353, 0.7604, 0.7716], ["La", 0.205, 0.999, 0.688], ["O", 0.0382, 0.2613, 0.6428], ["La", 0.217, 0.2093, 0.6273], ["O", 0.6592, 0.2447, 0.7857], ["O", 0.3302, 0.1652, 0.9663], ["O", 0.7198, 0.4444, 0.7187], ["La", 0.6326, 0.0039, 0.9322]]}, "structure_after_r2scan": {"lattice_angstrom": [[9.228, 5.328, 0.0], [-9.228, 5.328, 0.0], [0.0, 0.0, 49.284]], "sites_fractional": [["Si", 0.9986, 0.5029, 0.5563], ["Si", 0.1708, 0.8337, 0.5572], ["Si", 0.9995, 0.0022, 0.558], ["Si", 0.1678, 0.3321, 0.5564], ["Si", 0.3337, 0.6663, 0.5561], ["Si", 0.3299, 0.1624, 0.5563], ["Si", 0.4988, 0.4989, 0.5471], ["Si", 0.6664, 0.8391, 0.5579], ["Si", 0.5015, 0.0017, 0.557], ["Si", 0.6683, 0.3341, 0.5557], ["Si", 0.8282, 0.663, 0.557], ["Si", 0.8342, 0.1723, 0.557], ["C", 0.1676, 0.6669, 0.5434], ["C", 0.3347, 0.0004, 0.5434], ["C", 0.1657, 0.1655, 0.5437], ["C", 0.3319, 0.4991, 0.5424], ["C", 0.5001, 0.8343, 0.5439], ["C", 0.4985, 0.331, 0.5431], ["C", 0.6654, 0.6697, 0.5436], ["C", 0.8337, 0.0026, 0.5445], ["C", 0.6668, 0.1677, 0.5433], ["C", 0.8318, 0.5008, 0.543], ["C", 0.9989, 0.8328, 0.5453], ["C", 0.0024, 0.3362, 0.5439], ["Si", 0.1669, 0.6672, 0.5053], ["Si", 0.3332, 0.9995, 0.5053], ["Si", 0.1655, 0.1654, 0.5054], ["Si", 0.3321, 0.4997, 0.5039], ["Si", 0.5001, 0.8343, 0.5055], ["Si", 0.4995, 0.3317, 0.5041], ["Si", 0.6672, 0.6683, 0.5043], ["Si", 0.8333, 0.0008, 0.5058], ["Si", 0.667, 0.1666, 0.5053], ["Si", 0.8338, 0.5002, 0.5051], ["Si", 0.0002, 0.8332, 0.5061], ["Si", 0.0001, 0.3334, 0.5055], ["C", 0.1667, 0.5, 0.4923], ["C", 0.3333, 0.8333, 0.4923], ["C", 0.1667, 1.0, 0.4923], ["C", 0.3333, 0.3333, 0.4923], ["C", 0.5, 0.6667, 0.4923], ["C", 0.5, 0.1667, 0.4923], ["C", 0.6667, 0.5, 0.4923], ["C", 0.8333, 0.8333, 0.4923], ["C", 0.6667, 1.0, 0.4923], ["C", 0.8333, 0.3333, 0.4923], ["C", 0.0, 0.6667, 0.4923], ["C", 0.0, 0.1667, 0.4923], ["Si", 0.1667, 0.5, 0.4539], ["Si", 0.3333, 0.8333, 0.4539], ["Si", 0.1667, 1.0, 0.4539], ["Si", 0.3333, 0.3333, 0.4539], ["Si", 0.5, 0.6667, 0.4539], ["Si", 0.5, 0.1667, 0.4539], ["Si", 0.6667, 0.5, 0.4539], ["Si", 0.8333, 0.8333, 0.4539], ["Si", 0.6667, 1.0, 0.4539], ["Si", 0.8333, 0.3333, 0.4539], ["Si", 0.0, 0.6667, 0.4539], ["Si", 0.0, 0.1667, 0.4539], ["C", 0.1667, 0.6667, 0.4411], ["C", 0.3333, 0.0, 0.4411], ["C", 0.1667, 0.1667, 0.4411], ["C", 0.3333, 0.5, 0.4411], ["C", 0.5, 0.8333, 0.4411], ["C", 0.5, 0.3333, 0.4411], ["C", 0.6667, 0.6667, 0.4411], ["C", 0.8333, 0.0, 0.4411], ["C", 0.6667, 0.1667, 0.4411], ["C", 0.8333, 0.5, 0.4411], ["C", 0.0, 0.8333, 0.4411], ["C", 0.0, 0.3333, 0.4411], ["Si", 0.1667, 0.6667, 0.4028], ["Si", 0.3333, 0.0, 0.4028], ["Si", 0.1667, 0.1667, 0.4028], ["Si", 0.3333, 0.5, 0.4028], ["Si", 0.5, 0.8333, 0.4028], ["Si", 0.5, 0.3333, 0.4028], ["Si", 0.6667, 0.6667, 0.4028], ["Si", 0.8333, 0.0, 0.4028], ["Si", 0.6667, 0.1667, 0.4028], ["Si", 0.8333, 0.5, 0.4028], ["Si", 0.0, 0.8333, 0.4028], ["Si", 0.0, 0.3333, 0.4028], ["C", 1.0, 0.5, 0.3901], ["C", 0.1667, 0.8333, 0.3901], ["C", 0.0, 0.0, 0.3901], ["C", 0.1667, 0.3333, 0.3901], ["C", 0.3333, 0.6667, 0.3901], ["C", 0.3333, 0.1667, 0.3901], ["C", 0.5, 0.5, 0.3901], ["C", 0.6667, 0.8333, 0.3901], ["C", 0.5, 1.0, 0.3901], ["C", 0.6667, 0.3333, 0.3901], ["C", 0.8333, 0.6667, 0.3901], ["C", 0.8333, 0.1667, 0.3901], ["Si", 1.0, 0.5, 0.3517], ["Si", 0.1667, 0.8333, 0.3517], ["Si", 0.0, 0.0, 0.3517], ["Si", 0.1667, 0.3333, 0.3517], ["Si", 0.3333, 0.6667, 0.3517], ["Si", 0.3333, 0.1667, 0.3517], ["Si", 0.5, 0.5, 0.3517], ["Si", 0.6667, 0.8333, 0.3517], ["Si", 0.5, 1.0, 0.3517], ["Si", 0.6667, 0.3333, 0.3517], ["Si", 0.8333, 0.6667, 0.3517], ["Si", 0.8333, 0.1667, 0.3517], ["C", 0.1667, 0.6667, 0.3389], ["C", 0.3333, 0.0, 0.3389], ["C", 0.1667, 0.1667, 0.3389], ["C", 0.3333, 0.5, 0.3389], ["C", 0.5, 0.8333, 0.3389], ["C", 0.5, 0.3333, 0.3389], ["C", 0.6667, 0.6667, 0.3389], ["C", 0.8333, 0.0, 0.3389], ["C", 0.6667, 0.1667, 0.3389], ["C", 0.8333, 0.5, 0.3389], ["C", 0.0, 0.8333, 0.3389], ["C", 0.0, 0.3333, 0.3389], ["H", 0.1667, 0.6667, 0.3172], ["H", 0.3333, 0.0, 0.3172], ["H", 0.1667, 0.1667, 0.3172], ["H", 0.3333, 0.5, 0.3172], ["H", 0.5, 0.8333, 0.3172], ["H", 0.5, 0.3333, 0.3172], ["H", 0.6667, 0.6667, 0.3172], ["H", 0.8333, 0.0, 0.3172], ["H", 0.6667, 0.1667, 0.3172], ["H", 0.8333, 0.5, 0.3172], ["H", 0.0, 0.8333, 0.3172], ["H", 0.0, 0.3333, 0.3172], ["Si", 0.0033, 0.4979, 0.9979], ["Si", 0.1651, 0.8346, 0.0005], ["Si", 0.9989, 0.0023, 0.9994], ["Si", 0.1762, 0.3365, 0.9999], ["Si", 0.335, 0.6676, 0.0008], ["Si", 0.334, 0.1667, 0.0003], ["Si", 0.5038, 0.498, 0.0008], ["Si", 0.6629, 0.8305, 0.9992], ["Si", 0.4944, 0.9996, 0.9999], ["Si", 0.6678, 0.3321, 0.9994], ["Si", 0.835, 0.6666, 0.0008], ["Si", 0.8239, 0.1607, 0.9999], ["C", 0.166, 0.6654, 0.0121], ["C", 0.3312, 0.9996, 0.0133], ["C", 0.1669, 0.1669, 0.0126], ["C", 0.3374, 0.502, 0.0132], ["C", 0.5002, 0.8348, 0.0125], ["C", 0.5018, 0.3319, 0.0131], ["C", 0.6676, 0.6672, 0.0127], ["C", 0.8301, 0.9976, 0.0121], ["C", 0.663, 0.1651, 0.0129], ["C", 0.8365, 0.4989, 0.0119], ["C", 0.9992, 0.8356, 0.0129], ["C", 0.0002, 0.3295, 0.0107], ["Si", 0.166, 0.6662, 0.0508], ["Si", 0.3331, 0.0, 0.0512], ["Si", 0.1665, 0.1665, 0.0509], ["Si", 0.3341, 0.5002, 0.0512], ["Si", 0.5003, 0.8338, 0.0509], ["Si", 0.5005, 0.3329, 0.0511], ["Si", 0.6667, 0.6671, 0.051], ["Si", 0.8325, 0.9991, 0.0507], ["Si", 0.6656, 0.1662, 0.051], ["Si", 0.8342, 0.4996, 0.0506], ["Si", 0.9999, 0.8342, 0.051], ["Si", 0.9999, 0.3325, 0.0503], ["C", 0.1667, 0.5, 0.0638], ["C", 0.3333, 0.8333, 0.0638], ["C", 0.1667, 1.0, 0.0638], ["C", 0.3333, 0.3333, 0.0638], ["C", 0.5, 0.6667, 0.0638], ["C", 0.5, 0.1667, 0.0638], ["C", 0.6667, 0.5, 0.0638], ["C", 0.8333, 0.8333, 0.0638], ["C", 0.6667, 1.0, 0.0638], ["C", 0.8333, 0.3333, 0.0638], ["C", 0.0, 0.6667, 0.0638], ["C", 0.0, 0.1667, 0.0638], ["Si", 0.1667, 0.5, 0.1022], ["Si", 0.3333, 0.8333, 0.1022], ["Si", 0.1667, 1.0, 0.1022], ["Si", 0.3333, 0.3333, 0.1022], ["Si", 0.5, 0.6667, 0.1022], ["Si", 0.5, 0.1667, 0.1022], ["Si", 0.6667, 0.5, 0.1022], ["Si", 0.8333, 0.8333, 0.1022], ["Si", 0.6667, 1.0, 0.1022], ["Si", 0.8333, 0.3333, 0.1022], ["Si", 0.0, 0.6667, 0.1022], ["Si", 0.0, 0.1667, 0.1022], ["C", 0.1667, 0.6667, 0.115], ["C", 0.3333, 0.0, 0.115], ["C", 0.1667, 0.1667, 0.115], ["C", 0.3333, 0.5, 0.115], ["C", 0.5, 0.8333, 0.115], ["C", 0.5, 0.3333, 0.115], ["C", 0.6667, 0.6667, 0.115], ["C", 0.8333, 0.0, 0.115], ["C", 0.6667, 0.1667, 0.115], ["C", 0.8333, 0.5, 0.115], ["C", 0.0, 0.8333, 0.115], ["C", 0.0, 0.3333, 0.115], ["Si", 0.1667, 0.6667, 0.1533], ["Si", 0.3333, 0.0, 0.1533], ["Si", 0.1667, 0.1667, 0.1533], ["Si", 0.3333, 0.5, 0.1533], ["Si", 0.5, 0.8333, 0.1533], ["Si", 0.5, 0.3333, 0.1533], ["Si", 0.6667, 0.6667, 0.1533], ["Si", 0.8333, 0.0, 0.1533], ["Si", 0.6667, 0.1667, 0.1533], ["Si", 0.8333, 0.5, 0.1533], ["Si", 0.0, 0.8333, 0.1533], ["Si", 0.0, 0.3333, 0.1533], ["C", 1.0, 0.5, 0.1659], ["C", 0.1667, 0.8333, 0.1659], ["C", 0.0, 0.0, 0.1659], ["C", 0.1667, 0.3333, 0.1659], ["C", 0.3333, 0.6667, 0.1659], ["C", 0.3333, 0.1667, 0.1659], ["C", 0.5, 0.5, 0.1659], ["C", 0.6667, 0.8333, 0.1659], ["C", 0.5, 1.0, 0.1659], ["C", 0.6667, 0.3333, 0.1659], ["C", 0.8333, 0.6667, 0.1659], ["C", 0.8333, 0.1667, 0.1659], ["Si", 1.0, 0.5, 0.2044], ["Si", 0.1667, 0.8333, 0.2044], ["Si", 0.0, 0.0, 0.2044], ["Si", 0.1667, 0.3333, 0.2044], ["Si", 0.3333, 0.6667, 0.2044], ["Si", 0.3333, 0.1667, 0.2044], ["Si", 0.5, 0.5, 0.2044], ["Si", 0.6667, 0.8333, 0.2044], ["Si", 0.5, 1.0, 0.2044], ["Si", 0.6667, 0.3333, 0.2044], ["Si", 0.8333, 0.6667, 0.2044], ["Si", 0.8333, 0.1667, 0.2044], ["C", 0.1667, 0.6667, 0.2172], ["C", 0.3333, 0.0, 0.2172], ["C", 0.1667, 0.1667, 0.2172], ["C", 0.3333, 0.5, 0.2172], ["C", 0.5, 0.8333, 0.2172], ["C", 0.5, 0.3333, 0.2172], ["C", 0.6667, 0.6667, 0.2172], ["C", 0.8333, 0.0, 0.2172], ["C", 0.6667, 0.1667, 0.2172], ["C", 0.8333, 0.5, 0.2172], ["C", 0.0, 0.8333, 0.2172], ["C", 0.0, 0.3333, 0.2172], ["H", 0.1667, 0.6667, 0.2389], ["H", 0.3333, 0.0, 0.2389], ["H", 0.1667, 0.1667, 0.2389], ["H", 0.3333, 0.5, 0.2389], ["H", 0.5, 0.8333, 0.2389], ["H", 0.5, 0.3333, 0.2389], ["H", 0.6667, 0.6667, 0.2389], ["H", 0.8333, 0.0, 0.2389], ["H", 0.6667, 0.1667, 0.2389], ["H", 0.8333, 0.5, 0.2389], ["H", 0.0, 0.8333, 0.2389], ["H", 0.0, 0.3333, 0.2389], ["O", 0.6543, 0.8242, 0.965], ["O", 0.5115, 0.4934, 0.9677], ["Sr", 0.1279, 0.8915, 0.8675], ["O", 0.7405, 0.0288, 0.6682], ["O", 0.2742, 0.2191, 0.6812], ["O", 0.6174, 0.0242, 0.8825], ["O", 0.8379, 0.6686, 0.9677], ["O", 0.3789, 0.9926, 0.6582], ["Sr", 0.8064, 0.4903, 0.6229], ["La", 0.8238, 0.0379, 0.6221], ["O", 0.99, 0.5095, 0.5891], ["O", 0.5066, 0.0053, 0.5903], ["Sr", 0.8377, 0.5352, 0.8003], ["Sr", 0.2297, 0.3292, 0.8594], ["Sr", 0.226, 0.9179, 0.7517], ["Sr", 0.177, 0.0068, 0.9374], ["La", 0.4605, 0.7862, 0.865], ["O", 0.0138, 0.492, 0.964], ["O", 0.0551, 0.056, 0.8506], ["O", 0.4819, 0.3774, 0.8588], ["O", 0.4532, 0.1193, 0.7355], ["O", 0.0051, 0.7599, 0.9098], ["Sr", 0.8413, 0.5047, 0.9364], ["O", 0.7423, 0.3843, 0.8891], ["O", 0.8006, 0.1467, 0.9664], ["Sr", 0.0296, 0.1966, 0.6881], ["Sr", 0.3467, 0.8181, 0.6213], ["O", 0.4227, 0.7554, 0.9112], ["La", 0.1329, 0.4832, 0.6206], ["O", 0.724, 0.9625, 0.7886], ["O", 0.0195, 0.9781, 0.6515], ["O", 0.6267, 0.5841, 0.9143], ["O", 0.6825, 0.6112, 0.7754], ["O", 0.7056, 0.6259, 0.6529], ["La", 0.4047, 0.5564, 0.9374], ["O", 0.5358, 0.6795, 0.712], ["O", 0.1599, 0.838, 0.9677], ["O", 0.3398, 0.6677, 0.9676], ["Sr", 0.9978, 0.8092, 0.6171], ["Sr", 0.9301, 0.5129, 0.6875], ["Sr", 0.8834, 0.2349, 0.7959], ["Sr", 0.1978, 0.7093, 0.9366], ["O", 0.6934, 0.7962, 0.8539], ["Sr", 0.1427, 0.5685, 0.7465], ["O", 0.0209, 0.7898, 0.7827], ["O", 0.0937, 0.4357, 0.7052], ["La", 0.8215, 0.8062, 0.9359], ["O", 0.2349, 0.583, 0.8507], ["O", 0.9942, 0.0111, 0.9657], ["O", 0.3332, 0.1612, 0.5893], ["La", 0.5235, 0.1718, 0.8676], ["O", 0.7999, 0.6515, 0.5896], ["O", 0.3518, 0.0903, 0.8989], ["O", 0.0229, 0.482, 0.7872], ["O", 0.6742, 0.332, 0.9663], ["La", 0.5113, 0.1772, 0.6206], ["O", 0.4513, 0.3576, 0.6327], ["Sr", 0.5363, 0.6025, 0.6131], ["O", 0.1877, 0.341, 0.5893], ["Sr", 0.8488, 0.8491, 0.8095], ["La", 0.0023, 0.2453, 0.9415], ["O", 0.9764, 0.9429, 0.7127], ["O", 0.6578, 0.3339, 0.5884], ["O", 0.1074, 0.7381, 0.7173], ["O", 0.4822, 0.9975, 0.9666], ["La", 0.9885, 0.4629, 0.8691], ["La", 0.6953, 0.5722, 0.8713], ["O", 0.3632, 0.6142, 0.6448], ["Sr", 0.184, 0.7035, 0.8122], ["O", 0.8562, 0.0251, 0.9149], ["La", 0.5778, 0.3445, 0.7527], ["Sr", 0.5847, 0.1036, 0.6887], ["Sr", 0.3183, 0.6479, 0.6883], ["La", 0.8478, 0.0478, 0.8688], ["O", 0.9103, 0.2629, 0.8438], ["O", 0.8353, 0.1848, 0.5899], ["O", 0.3852, 0.9348, 0.8388], ["Sr", 0.526, 0.0096, 0.7938], ["O", 0.1844, 0.8355, 0.5899], ["O", 0.3359, 0.6473, 0.5887], ["O", 0.0029, 0.0117, 0.5915], ["O", 0.1038, 0.3717, 0.8998], ["Sr", 0.5031, 0.3037, 0.9361], ["La", 0.5295, 0.4254, 0.6759], ["Sr", 0.5601, 0.7421, 0.7593], ["O", 0.6694, 0.8401, 0.5911], ["O", 0.6691, 0.3158, 0.6613], ["Sr", 0.7549, 0.8252, 0.6831], ["O", 0.9394, 0.6378, 0.8449], ["O", 0.202, 0.3503, 0.9663], ["Sr", 0.8776, 0.7217, 0.7394], ["O", 0.0548, 0.6304, 0.6461], ["O", 0.3473, 0.784, 0.7712], ["La", 0.1687, 0.9688, 0.6841], ["O", 0.0326, 0.258, 0.6409], ["La", 0.2014, 0.197, 0.6248], ["O", 0.6745, 0.2736, 0.7872], ["O", 0.3344, 0.1699, 0.9674], ["O", 0.7298, 0.469, 0.7201], ["La", 0.6089, 0.98, 0.9341]]}, "definitions": "The barrier for holes is the channel's valence edge less the insulator's, and that for electrons is the insulator's conduction edge less the channel's. By our own rule, the glass's valence edge passes over one filled level for every 20 anions, which in oxides usually puts it 0.2 to 0.7 eV under the highest, and with nitrogen can put it further. Its conduction edge passes over up to as many empty levels that are spread over fewer than ten atoms.", "run_times": ["r²SCAN and HSE06 on the channel's crystal (8 atoms): 8 s on 16 vCPUs (Intel Xeon).", "melt, quench and vibrations of the glass with PET-MAD, 6 runs (99 atoms): 1,492 to 2,119 s each on 4 vCPUs (AMD EPYC).", "r²SCAN relaxation of the glass in the DFT code, 6 runs (99 atoms): 334 to 785 s each on 16 vCPUs (AMD EPYC, Intel Xeon).", "levels of the glass in the DFT code, once with HSE06 and twice with dielectric-dependent PBE0, 6 runs (99 atoms): 349 to 978 s each on 16 vCPUs (AMD EPYC, Intel Xeon).", "melt and quench of the insulator on the channel with PET-MAD, 10 runs (268 atoms): 1,048 to 1,860 s each on 16 vCPUs (AMD EPYC).", "r²SCAN relaxation of the stack in the DFT code, 10 runs (364 atoms): 319 to 863 s each on 16 vCPUs (Intel Xeon)."]}